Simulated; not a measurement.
{"formula": "Sc2Mn4Zn3C3", "space_group": "C2/c", "property": "Bader charges", "method": {"name": "r²SCAN, with Bader's analysis of the density", "program": "our DFT code", "known_error": "In our tests on over 100 crystals, our DFT code's and VASP's mean charges of an element differed by 0.01 e in the median, and by about 0.3 e at most, in perchlorates, where our DFT code's match a calculation with all the electrons."}, "notes": ["A Bader charge is not an oxidation state: in a salt it's usually smaller, and in an alloy it also counts how the atoms share the space.", "Our own script averages the atoms' charges, and gives any maximum of the density on a bond between two like atoms of a non-metal or metalloid to those atoms.", "Electrons between the atoms, as in an electride, count as an atom's unless the density has a maximum there.", "The remaining notes are on the crystal's structure and ground state.", "r²SCAN can give a metal moments that are too large, or that the real one lacks, and can choose the wrong order."], "structure": {"cell": {"a": 8.944, "b": 5.166, "c": 13.119, "beta": 103.59}, "sites": [["Sc", "8f", 0.0418, 0.0814, 0.8861], ["Mn", "8f", 0.1086, 0.4065, 0.075], ["Mn", "8f", 0.2298, 0.4209, 0.425], ["Zn", "4e", 0, 0.43, 0.25], ["Zn", "8f", 0.2437, 0.1581, 0.2511], ["C", "4c", 0.25, 0.25, 0], ["C", "8f", 0.0881, 0.2643, 0.4998]], "relaxed_in": "r²SCAN", "starting_structure": "a calculated one from the Open Quantum Materials Database"}, "values": {"mean_charges_e": {"Sc": 1.63, "Mn": 0.72, "Zn": -0.52, "C": -1.53}, "mean_basin_volumes_Å3": {"Sc": 10.5, "Mn": 10.7, "Zn": 17.1, "C": 10.9}}, "ground_state": {"method": "r²SCAN", "program": "our DFT code", "energy_above_hull_meV_per_atom": 0, "magnetic_order": "antiferromagnetic"}, "run_times": {"this_property": ["Our DFT code, r²SCAN single point with Bader charges (24 atoms, 300 k-points, spin-polarised): 2.2 min on 16 vCPUs (AMD EPYC)."]}}